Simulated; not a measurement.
{"formula": "La3Au4Si2", "space_group": "C2/m", "property": "Mössbauer parameters", "of": {"nucleus": "197Au"}, "method": {"name": "r²SCAN", "program": "dft", "known_error": "Those of linear gold(I) were 11 to 38% too small, and those of square-planar gold(III) up to 1.9 mm/s off, most of all where the measured one is near zero."}, "notes": ["Spin–orbit coupling is left out, which can move the gradients at and beside Au. In our tests it moved some heavy elements' by next to nothing, and Bi's in Bi₂Se₃ by over half.", "The line was fitted to shifts from −1.47 to +2.45 mm/s, so one outside that range may be further off."], "values": {"sites": {"Au1": {"isomer_shift_mm_per_s": null, "quadrupole_splitting_mm_per_s": 5.42, "Vzz_1e21_V_per_m2": 50.6, "asymmetry": 0.24, "Vzz_axis": "at 90° to its shortest bond (to Si)"}, "Au2": {"isomer_shift_mm_per_s": null, "quadrupole_splitting_mm_per_s": 5.21, "Vzz_1e21_V_per_m2": 46.3, "asymmetry": 0.62, "Vzz_axis": "at 89° to its shortest bond (to Si)"}}}, "structure": {"cell": {"a": 11.298, "b": 4.454, "c": 8.895, "beta": 107.53}, "sites": [["La", "2a", 0, 0, 0], ["La", "4i", 0.3357, 0, 0.3369], ["Au", "4i", 0.0589, 0, 0.3807], ["Au", "4i", 0.286, 0, 0.9302], ["Si", "4i", 0.3937, 0, 0.7195]], "relaxed_in": "r²SCAN", "starting_structure": "a calculated one from the Alexandria database"}, "ground_state": {"method": "r²SCAN", "program": "dft", "energy_above_hull_meV_per_atom": 6, "magnetic_order": "none"}, "notes_on_the_results": {"notes": ["The parameters are for atoms at rest. Velocities are for the γ ray of 77.3 keV. The splitting has the sign of eQVzz, for the ground level's tabulated quadrupole moment Q of +547 mb (Stone, IAEA, INDC(NDS)-0833, 2021). A site's number counts its element's sites in the structure's order.", "At Au1 the isomer shift comes out as +4.82 mm/s.", "At Au2 the isomer shift comes out as +5.22 mm/s.", "By Löwdin's projections in the DFT code, Au1's d orbitals hold 9.55 electrons, and dxy + dx²−y² − (dxz + dyz)/2 − dz² is −0.06, with z along the axis of Vzz; Au2's d orbitals hold 9.60 electrons, and dxy + dx²−y² − (dxz + dyz)/2 − dz² is −0.03, with z along the axis of Vzz. These counts move charge from anions to cations, so they compare only between sites with like neighbours, and to about 0.03 electron. A positive imbalance makes Vzz more positive, but uneven p orbitals, which aren't counted, often outweigh it.", "The isomer shift is against a source in Pt, from the density at the nucleus by a straight line that is fitted to the measured shifts of 12 sites. It misses those by nearly a fifth of their range, so the shift isn't given as a value."]}, "run_times": {"this_property": ["r²SCAN single point with electric field gradients (9 atoms, 1,920 k-points): 48 s on 16 vCPUs (Intel Xeon).", "r²SCAN single point with electric field gradients on a coarser k-mesh as a check (9 atoms, 972 k-points): 3.1 min on 4 vCPUs (Intel Xeon).", "r²SCAN single point (9 atoms, 480 k-points): 21 s on 16 vCPUs (Intel Xeon).", "Together these used 31 vCPU-minutes."]}}